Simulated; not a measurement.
{"series": "on hydroxylated α-Al₂O₃(0001), with 15.3 bridging OH per nm²: MEt₃ binds at O–H and loses Et as C₂H₆", "what_changes": "the central atom M", "about": "These values are gathered from the members' own records, and the series may have further members that aren't given here. A pair of members is compared in the methods that have both. The methods disagree on it if two put it in opposite orders, each by more than any stated margin, and it's otherwise too close to tell if one is within that margin. Signs are counted likewise. A percentage is null where the mean size is within the margin. Agreement between methods doesn't show that they're right.", "quantities": [{"quantity": "the barrier from the lowest earlier minimum on the surface to the saddle, in eV", "methods_and_checks": ["Plane-wave PAW DFT on slabs in VASP 6.6.1, with no zero-point terms. A learned potential proposed the structures, r²SCAN+rVV10 converged them, and any other method is a single point on those. This sort of step missed our check against measurements. Against 4 measured apparent activation energies, of silanes with silica's OH and of water with Al–CH₃, with zero-point terms added, r²SCAN+rVV10 was off by 0.27 eV on average (31% of their mean size), and too low in 2. On the same structures the error was 0.26 eV (30%) in HSE06-D3(BJ), 0.28 eV (33%) in rev-vdW-DF2, 0.48 eV (56%) in RPBE. Of 5 differences over 0.3 eV between those cases, r²SCAN+rVV10 had the right sign in 3, and was off by 0.45 eV (55%) on average. One reference was measured in supercritical CO₂, and one is our slope through two measured rates. No barrier of a metal precursor, or on a nitride, was checked. As a rough test of energies, one molecule's ligand exchanges in r²SCAN+rVV10 released this share of a whole cycle's measured heat, which includes the film's condensation: 72% for Al₂O₃. These checks, and any counts of repeated searches, are from calculations in our DFT code, another code. On our DFT code's structures for 81 cases, VASP's barriers and energies differed from that code's by a mean 0.016 eV in r²SCAN+rVV10 (1.4% of their mean size), by 0.009 eV or less in HSE06-D3(BJ) and RPBE (under 1%), and by 0.031 eV in rev-vdW-DF2 (3%). In the 38 quickest of 64 cases that were repeated whole, r²SCAN+rVV10's values differed by a median 0.013 eV (1%). But three of those searches ended with another path or site, and had values up to fourfold, or 1.5 eV, apart. RPBE has no dispersion term, so can put a state that dispersion binds, as it does a large adsorbed molecule, far too high. The methods' agreement is therefore also counted without it."], "members": [{"member": "B", "note": "Its own record lists a doubt.", "r²SCAN+rVV10": 1.64, "HSE06-D3(BJ)": 1.63, "rev-vdW-DF2": 1.53, "RPBE": 2.18}, {"member": "In", "r²SCAN+rVV10": 1.04, "HSE06-D3(BJ)": 1.14, "rev-vdW-DF2": 0.99, "RPBE": 1.18}], "agreement": {"margin": 0.03, "all methods but RPBE": {"on_each_member's_sign": {"agree": 2, "disagree": 0}, "on_each_pair's_order": {"agree": 1, "disagree": 0}}, "all methods": {"on_each_member's_sign": {"agree": 2, "disagree": 0}, "on_each_pair's_order": {"agree": 1, "disagree": 0}}, "HSE06-D3(BJ) against r²SCAN+rVV10": {"on_each_member's_sign": {"agree": 2, "disagree": 0}, "on_each_pair's_order": {"agree": 1, "disagree": 0}, "mean_difference": 0.045, "mean_absolute_difference_as_percent_of_the_mean_size": 4.1, "mean_absolute_difference_in_changes_between_members_as_percent_of_their_mean_size": 18.3}, "rev-vdW-DF2 against r²SCAN+rVV10": {"on_each_member's_sign": {"agree": 2, "disagree": 0}, "on_each_pair's_order": {"agree": 1, "disagree": 0}, "mean_difference": -0.08, "mean_absolute_difference_as_percent_of_the_mean_size": 6.0, "mean_absolute_difference_in_changes_between_members_as_percent_of_their_mean_size": 10.0}, "RPBE against r²SCAN+rVV10": {"on_each_member's_sign": {"agree": 2, "disagree": 0}, "on_each_pair's_order": {"agree": 1, "disagree": 0}, "mean_difference": 0.34, "mean_absolute_difference_as_percent_of_the_mean_size": 25.4, "mean_absolute_difference_in_changes_between_members_as_percent_of_their_mean_size": 66.7}}}, {"quantity": "the largest rise on the whole way from the reactants to the products, any desorption included, in eV", "methods_and_checks": ["Plane-wave PAW DFT on slabs in VASP 6.6.1, with no zero-point terms. A learned potential proposed the structures, r²SCAN+rVV10 converged them, and any other method is a single point on those. This sort of step missed our check against measurements. Against 4 measured apparent activation energies, of silanes with silica's OH and of water with Al–CH₃, with zero-point terms added, r²SCAN+rVV10 was off by 0.27 eV on average (31% of their mean size), and too low in 2. On the same structures the error was 0.26 eV (30%) in HSE06-D3(BJ), 0.28 eV (33%) in rev-vdW-DF2, 0.48 eV (56%) in RPBE. Of 5 differences over 0.3 eV between those cases, r²SCAN+rVV10 had the right sign in 3, and was off by 0.45 eV (55%) on average. One reference was measured in supercritical CO₂, and one is our slope through two measured rates. No barrier of a metal precursor, or on a nitride, was checked. As a rough test of energies, one molecule's ligand exchanges in r²SCAN+rVV10 released this share of a whole cycle's measured heat, which includes the film's condensation: 72% for Al₂O₃. These checks, and any counts of repeated searches, are from calculations in our DFT code, another code. On our DFT code's structures for 81 cases, VASP's barriers and energies differed from that code's by a mean 0.016 eV in r²SCAN+rVV10 (1.4% of their mean size), by 0.009 eV or less in HSE06-D3(BJ) and RPBE (under 1%), and by 0.031 eV in rev-vdW-DF2 (3%). In the 38 quickest of 64 cases that were repeated whole, r²SCAN+rVV10's values differed by a median 0.013 eV (1%). But three of those searches ended with another path or site, and had values up to fourfold, or 1.5 eV, apart. RPBE has no dispersion term, so can put a state that dispersion binds, as it does a large adsorbed molecule, far too high. The methods' agreement is therefore also counted without it."], "members": [{"member": "B", "note": "Its own record lists a doubt.", "r²SCAN+rVV10": 1.64, "HSE06-D3(BJ)": 1.63, "rev-vdW-DF2": 1.53, "RPBE": 2.6}, {"member": "In", "r²SCAN+rVV10": 1.04, "HSE06-D3(BJ)": 1.14, "rev-vdW-DF2": 0.99, "RPBE": 1.5}], "agreement": {"margin": 0.03, "all methods but RPBE": {"on_each_member's_sign": {"agree": 2, "disagree": 0}, "on_each_pair's_order": {"agree": 1, "disagree": 0}}, "all methods": {"on_each_member's_sign": {"agree": 2, "disagree": 0}, "on_each_pair's_order": {"agree": 1, "disagree": 0}}, "HSE06-D3(BJ) against r²SCAN+rVV10": {"on_each_member's_sign": {"agree": 2, "disagree": 0}, "on_each_pair's_order": {"agree": 1, "disagree": 0}, "mean_difference": 0.045, "mean_absolute_difference_as_percent_of_the_mean_size": 4.1, "mean_absolute_difference_in_changes_between_members_as_percent_of_their_mean_size": 18.3}, "rev-vdW-DF2 against r²SCAN+rVV10": {"on_each_member's_sign": {"agree": 2, "disagree": 0}, "on_each_pair's_order": {"agree": 1, "disagree": 0}, "mean_difference": -0.08, "mean_absolute_difference_as_percent_of_the_mean_size": 6.0, "mean_absolute_difference_in_changes_between_members_as_percent_of_their_mean_size": 10.0}, "RPBE against r²SCAN+rVV10": {"on_each_member's_sign": {"agree": 2, "disagree": 0}, "on_each_pair's_order": {"agree": 1, "disagree": 0}, "mean_difference": 0.71, "mean_absolute_difference_as_percent_of_the_mean_size": 53.0, "mean_absolute_difference_in_changes_between_members_as_percent_of_their_mean_size": 83.3}}}, {"quantity": "the saddle's energy from the gas, in eV", "methods_and_checks": ["Plane-wave PAW DFT on slabs in VASP 6.6.1, with no zero-point terms. A learned potential proposed the structures, r²SCAN+rVV10 converged them, and any other method is a single point on those. This sort of step missed our check against measurements. Against 4 measured apparent activation energies, of silanes with silica's OH and of water with Al–CH₃, with zero-point terms added, r²SCAN+rVV10 was off by 0.27 eV on average (31% of their mean size), and too low in 2. On the same structures the error was 0.26 eV (30%) in HSE06-D3(BJ), 0.28 eV (33%) in rev-vdW-DF2, 0.48 eV (56%) in RPBE. Of 5 differences over 0.3 eV between those cases, r²SCAN+rVV10 had the right sign in 3, and was off by 0.45 eV (55%) on average. One reference was measured in supercritical CO₂, and one is our slope through two measured rates. No barrier of a metal precursor, or on a nitride, was checked. As a rough test of energies, one molecule's ligand exchanges in r²SCAN+rVV10 released this share of a whole cycle's measured heat, which includes the film's condensation: 72% for Al₂O₃. These checks, and any counts of repeated searches, are from calculations in our DFT code, another code. On our DFT code's structures for 81 cases, VASP's barriers and energies differed from that code's by a mean 0.016 eV in r²SCAN+rVV10 (1.4% of their mean size), by 0.009 eV or less in HSE06-D3(BJ) and RPBE (under 1%), and by 0.031 eV in rev-vdW-DF2 (3%). In the 38 quickest of 64 cases that were repeated whole, r²SCAN+rVV10's values differed by a median 0.013 eV (1%). But three of those searches ended with another path or site, and had values up to fourfold, or 1.5 eV, apart. RPBE has no dispersion term, so can put a state that dispersion binds, as it does a large adsorbed molecule, far too high. The methods' agreement is therefore also counted without it."], "members": [{"member": "B", "note": "Its own record lists a doubt.", "r²SCAN+rVV10": 0.84, "HSE06-D3(BJ)": 0.79, "rev-vdW-DF2": 0.83, "RPBE": 2.6}, {"member": "In", "r²SCAN+rVV10": -0.39, "HSE06-D3(BJ)": -0.38, "rev-vdW-DF2": -0.22, "RPBE": 1.5}], "agreement": {"margin": 0.03, "all methods but RPBE": {"on_each_member's_sign": {"agree": 2, "disagree": 0}, "on_each_pair's_order": {"agree": 1, "disagree": 0}}, "all methods": {"on_each_member's_sign": {"agree": 1, "disagree": 1}, "on_each_pair's_order": {"agree": 1, "disagree": 0}}, "HSE06-D3(BJ) against r²SCAN+rVV10": {"on_each_member's_sign": {"agree": 2, "disagree": 0}, "on_each_pair's_order": {"agree": 1, "disagree": 0}, "mean_difference": -0.02, "mean_absolute_difference_as_percent_of_the_mean_size": 4.9, "mean_absolute_difference_in_changes_between_members_as_percent_of_their_mean_size": 4.9}, "rev-vdW-DF2 against r²SCAN+rVV10": {"on_each_member's_sign": {"agree": 2, "disagree": 0}, "on_each_pair's_order": {"agree": 1, "disagree": 0}, "mean_difference": 0.08, "mean_absolute_difference_as_percent_of_the_mean_size": 14.6, "mean_absolute_difference_in_changes_between_members_as_percent_of_their_mean_size": 14.6}, "RPBE against r²SCAN+rVV10": {"on_each_member's_sign": {"agree": 1, "disagree": 1}, "on_each_pair's_order": {"agree": 1, "disagree": 0}, "mean_difference": 1.83, "mean_absolute_difference_as_percent_of_the_mean_size": 296.7, "mean_absolute_difference_in_changes_between_members_as_percent_of_their_mean_size": 10.6}}}, {"quantity": "the adsorption energy, in eV", "methods_and_checks": ["Plane-wave PAW DFT on slabs in VASP 6.6.1, with no zero-point terms. A learned potential proposed the structures, r²SCAN+rVV10 converged them, and any other method is a single point on those. This sort of step missed our check against measurements. Against 4 measured apparent activation energies, of silanes with silica's OH and of water with Al–CH₃, with zero-point terms added, r²SCAN+rVV10 was off by 0.27 eV on average (31% of their mean size), and too low in 2. On the same structures the error was 0.26 eV (30%) in HSE06-D3(BJ), 0.28 eV (33%) in rev-vdW-DF2, 0.48 eV (56%) in RPBE. Of 5 differences over 0.3 eV between those cases, r²SCAN+rVV10 had the right sign in 3, and was off by 0.45 eV (55%) on average. One reference was measured in supercritical CO₂, and one is our slope through two measured rates. No barrier of a metal precursor, or on a nitride, was checked. As a rough test of energies, one molecule's ligand exchanges in r²SCAN+rVV10 released this share of a whole cycle's measured heat, which includes the film's condensation: 72% for Al₂O₃. These checks, and any counts of repeated searches, are from calculations in our DFT code, another code. On our DFT code's structures for 81 cases, VASP's barriers and energies differed from that code's by a mean 0.016 eV in r²SCAN+rVV10 (1.4% of their mean size), by 0.009 eV or less in HSE06-D3(BJ) and RPBE (under 1%), and by 0.031 eV in rev-vdW-DF2 (3%). In the 38 quickest of 64 cases that were repeated whole, r²SCAN+rVV10's values differed by a median 0.013 eV (1%). But three of those searches ended with another path or site, and had values up to fourfold, or 1.5 eV, apart. RPBE has no dispersion term, so can put a state that dispersion binds, as it does a large adsorbed molecule, far too high. The methods' agreement is therefore also counted without it."], "members": [{"member": "B", "note": "Its own record lists a doubt.", "r²SCAN+rVV10": -0.8, "HSE06-D3(BJ)": -0.84, "rev-vdW-DF2": -0.7, "RPBE": 0.42}, {"member": "In", "r²SCAN+rVV10": -1.43, "HSE06-D3(BJ)": -1.52, "rev-vdW-DF2": -1.21, "RPBE": 0.31}], "agreement": {"margin": 0.03, "all methods but RPBE": {"on_each_member's_sign": {"agree": 2, "disagree": 0}, "on_each_pair's_order": {"agree": 1, "disagree": 0}}, "all methods": {"on_each_member's_sign": {"agree": 0, "disagree": 2}, "on_each_pair's_order": {"agree": 1, "disagree": 0}}, "HSE06-D3(BJ) against r²SCAN+rVV10": {"on_each_member's_sign": {"agree": 2, "disagree": 0}, "on_each_pair's_order": {"agree": 1, "disagree": 0}, "mean_difference": -0.065, "mean_absolute_difference_as_percent_of_the_mean_size": 5.8, "mean_absolute_difference_in_changes_between_members_as_percent_of_their_mean_size": 7.9}, "rev-vdW-DF2 against r²SCAN+rVV10": {"on_each_member's_sign": {"agree": 2, "disagree": 0}, "on_each_pair's_order": {"agree": 1, "disagree": 0}, "mean_difference": 0.16, "mean_absolute_difference_as_percent_of_the_mean_size": 14.3, "mean_absolute_difference_in_changes_between_members_as_percent_of_their_mean_size": 19.0}, "RPBE against r²SCAN+rVV10": {"on_each_member's_sign": {"agree": 0, "disagree": 2}, "on_each_pair's_order": {"agree": 1, "disagree": 0}, "mean_difference": 1.48, "mean_absolute_difference_as_percent_of_the_mean_size": 132.7, "mean_absolute_difference_in_changes_between_members_as_percent_of_their_mean_size": 82.5}}}, {"quantity": "the reaction energy, in eV", "methods_and_checks": ["Plane-wave PAW DFT on slabs in VASP 6.6.1, with no zero-point terms. A learned potential proposed the structures, r²SCAN+rVV10 converged them, and any other method is a single point on those. This sort of step missed our check against measurements. Against 4 measured apparent activation energies, of silanes with silica's OH and of water with Al–CH₃, with zero-point terms added, r²SCAN+rVV10 was off by 0.27 eV on average (31% of their mean size), and too low in 2. On the same structures the error was 0.26 eV (30%) in HSE06-D3(BJ), 0.28 eV (33%) in rev-vdW-DF2, 0.48 eV (56%) in RPBE. Of 5 differences over 0.3 eV between those cases, r²SCAN+rVV10 had the right sign in 3, and was off by 0.45 eV (55%) on average. One reference was measured in supercritical CO₂, and one is our slope through two measured rates. No barrier of a metal precursor, or on a nitride, was checked. As a rough test of energies, one molecule's ligand exchanges in r²SCAN+rVV10 released this share of a whole cycle's measured heat, which includes the film's condensation: 72% for Al₂O₃. These checks, and any counts of repeated searches, are from calculations in our DFT code, another code. On our DFT code's structures for 81 cases, VASP's barriers and energies differed from that code's by a mean 0.016 eV in r²SCAN+rVV10 (1.4% of their mean size), by 0.009 eV or less in HSE06-D3(BJ) and RPBE (under 1%), and by 0.031 eV in rev-vdW-DF2 (3%). In the 38 quickest of 64 cases that were repeated whole, r²SCAN+rVV10's values differed by a median 0.013 eV (1%). But three of those searches ended with another path or site, and had values up to fourfold, or 1.5 eV, apart. RPBE has no dispersion term, so can put a state that dispersion binds, as it does a large adsorbed molecule, far too high. The methods' agreement is therefore also counted without it."], "members": [{"member": "B", "note": "Its own record lists a doubt.", "r²SCAN+rVV10": -1.31, "HSE06-D3(BJ)": -1.36, "rev-vdW-DF2": -1.26, "RPBE": -0.52}, {"member": "In", "r²SCAN+rVV10": -1.84, "HSE06-D3(BJ)": -1.89, "rev-vdW-DF2": -1.65, "RPBE": -0.67}], "agreement": {"margin": 0.03, "all methods but RPBE": {"on_each_member's_sign": {"agree": 2, "disagree": 0}, "on_each_pair's_order": {"agree": 1, "disagree": 0}}, "all methods": {"on_each_member's_sign": {"agree": 2, "disagree": 0}, "on_each_pair's_order": {"agree": 1, "disagree": 0}}, "HSE06-D3(BJ) against r²SCAN+rVV10": {"on_each_member's_sign": {"agree": 2, "disagree": 0}, "on_each_pair's_order": {"agree": 1, "disagree": 0}, "mean_difference": -0.05, "mean_absolute_difference_as_percent_of_the_mean_size": 3.2, "mean_absolute_difference_in_changes_between_members_as_percent_of_their_mean_size": 0.0}, "rev-vdW-DF2 against r²SCAN+rVV10": {"on_each_member's_sign": {"agree": 2, "disagree": 0}, "on_each_pair's_order": {"agree": 1, "disagree": 0}, "mean_difference": 0.12, "mean_absolute_difference_as_percent_of_the_mean_size": 7.6, "mean_absolute_difference_in_changes_between_members_as_percent_of_their_mean_size": 26.4}, "RPBE against r²SCAN+rVV10": {"on_each_member's_sign": {"agree": 2, "disagree": 0}, "on_each_pair's_order": {"agree": 1, "disagree": 0}, "mean_difference": 0.98, "mean_absolute_difference_as_percent_of_the_mean_size": 62.2, "mean_absolute_difference_in_changes_between_members_as_percent_of_their_mean_size": 71.7}}}]}